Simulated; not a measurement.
{"formula": "CaMg2Bi2", "space_group": "P-3m1", "property": "point defect", "of": {"defect": "Fe on Mg's site"}, "method": {"name": "HSE06 supercell at one k-point, with the atoms held where r²SCAN+rVV10 left them after a search in PBEsol, and corrected for its size", "program": "VASP 6.6.1, with our DFT code for the band gap and the permittivities, and pydefect 0.10.1 for the correction", "known_error": "Twelve levels of V to Ni in five semiconductors, none an oxide or halide, lay 0.2 eV too near the valence band on average and up to 0.75."}, "notes": ["Charges from +2 to −2 were calculated, in a supercell of 50 atoms whose images lie 11.2 Å apart. There, at one mean-value k-point, away from Γ, VASP relaxed 24 defect structures with PBEsol, and then, with r²SCAN+rVV10, the best at each charge that the defect held. A relaxation stops, often at its first step in the second functional, once it is predicted to gain under 4 meV more in the first or 8 meV in the second, and that gain is counted. One that runs out of steps may have up to 50 meV left. The size correction (after Kumagai and Oba) uses a static permittivity of 16.1 to 18.0 by axis.", "Where Fe has a partly filled d or f shell, its levels are less sure, since its structures and spins are r²SCAN's, and a hybrid too can misplace such a shell.", "An electron that might trap itself beside it wasn't sought. Only the nearest neighbours are listed, so longer bonds may be left out.", "The remaining notes are on the crystal's structure and ground state.", "The ground state's two gaps alone don't show whether spin–orbit coupling has inverted the bands.", "Without spin–orbit coupling, the gap in r²SCAN+rVV10 of a compound of Pb, Bi or Po can be far wider than the real one, as it is in PbTe and Bi₂Te₃.", "With spin–orbit coupling a gap in r²SCAN+rVV10 is usually too narrow, unless the bands are inverted, so it needn't be nearer the real one than the gap without."], "structure": {"cell": {"a": 4.735, "c": 7.652}, "sites": [["Ca", "1a", 0, 0, 0], ["Mg", "2d", "1/3", "2/3", 0.3715], ["Bi", "2d", "1/3", "2/3", 0.7591]], "relaxed_in": "r²SCAN+rVV10", "starting_structure": "a measured one from the Crystallography Open Database"}, "values": {"host_band_gap_eV": 1.12, "stable_charges": [0, -1], "transition_levels": [{"charges": "0/-1", "above_valence_band_eV": 0.73, "below_conduction_band_eV": 0.39}]}, "ground_state": {"method": "r²SCAN+rVV10", "program": "our DFT code", "energy_above_hull_meV_per_atom": 0, "magnetic_order": "none"}, "notes_on_the_results": {"notes": ["VASP then ran HSE06 on three of the defect's structures and on the perfect cell, with the atoms held. Those are the states that were stable in r²SCAN or might become so, and the hybrid hasn't tested any other charge. The valence-band top is the perfect cell's highest level, moved by r²SCAN's step from its k-point to the true top, and the gap of 1.1 eV is HSE06's by our DFT code. These values leave out spin–orbit coupling, which narrows the ground state's gap by 0.58 eV.", "As the Fermi level rises through the gap, the defect's charge goes from 0 to −1. (0/−1) lies 0.73 eV above the valence-band top and 0.39 eV below the conduction-band bottom. No positive state was found to be stable in the gap (though the crossing (+1/0) lies only 0.30 eV inside the valence band).", "Counting from the valence-band top, the study from r²SCAN+rVV10's energies, in the same gap, has (+1/0) at 0.00 eV; (0/−1) at 0.59 eV.", "At a charge of 0, with four unpaired electrons and 96% of the atoms' spin on one Fe, it has 4 Bi at 2.82 to 2.86 Å and 3 Mg at 3.17 to 3.29 Å, where Mg had 4 Bi at 2.91 to 2.97 Å and 3 Mg at 3.37 Å. At a charge of −1, with three unpaired electrons and 98% of the atoms' spin on one Fe, it has 4 Bi at 2.87 to 2.91 Å and 3 Mg at 3.10 to 3.15 Å, where Mg had 4 Bi at 2.91 to 2.97 Å and 3 Mg at 3.37 Å."]}, "run_times": {"this_property": ["Our DFT code, r²SCAN single point, 2 runs (5 atoms): 6 s (75 k-points) and 9 s (288 k-points) on 4 vCPUs (Intel Xeon).", "Our DFT code, r²SCAN single point with band energies, 3 runs (5 atoms): from 6 s (75 k-points, bands at 25 k-points) to 10 s (75 k-points, bands at 68 k-points) on 4 vCPUs, summing to 22 s.", "Our DFT code, HSE06 single point (5 atoms, 144 k-points): 21 s on 16 vCPUs (AMD EPYC).", "Our DFT code, r²SCAN DFPT Γ-point phonons, permittivity and Born charges with their ground state (5 atoms, 196 k-points, further k-points of its own for the field's response): 39 s on 16 vCPUs (AMD EPYC).", "pydefect, finite-size charge corrections, 27 runs: 2 to 4 s each on 4 vCPUs, summing to 72 s.", "Its runs, timed or not, include those on the perfect crystal, and the semilocal search for the defect's structures."]}}